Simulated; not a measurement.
{"title": "Diffusion of Co through IrAl, by Ir vacancies", "series": ["Co in intermetallic compounds, on a host atom's site", "Guests in IrAl, on the Ir site"], "method": "Plane-wave PAW DFT in our DFT code, in a neutral periodic cell of the ideal crystal, of fixed size, at 0 K, with no zero-point energy or spin–orbit coupling. The learned potential PET-OMat-S 1.0 proposed starting structures, and gives none of the values. r²SCAN relaxed them with quicker settings: a 2×2×2 k-mesh, a smearing of 0.2 eV, coarser grids, larger cores for a host's late metals, and plane waves that fade out around 390 eV. r²SCAN's energies are single points at those structures, on a 5×5×5 mesh (interpolated from a coarser one) with that cutoff at 570 eV and a search for lower electronic and magnetic states, and are extrapolated from a smearing of 0.1 eV to none. PBEsol, RPBE and optB86b-vdW gave single points on the coarse mesh, with spin only where r²SCAN has moments and with those structures stretched to each one's own lattice, and take r²SCAN's correction for the mesh.", "search": "The potential found 5 forms and tried 38 paths between them. r²SCAN then made 6 relaxations, screened the saddles that could matter by single points, and made 5 climbing-image elastic bands, from bent starts. No saddle's vibrations were calculated. The search allows one vacancy, within 5.4 Å of the guest, and at most one host atom on a wrong site, so it leaves out clusters of vacancies. This is diffusion through the perfect lattice, while in a real film grain boundaries are often much faster.", "definitions": "The migration barrier is the highest saddle of the lowest path found on which the guest can travel without end, over the defect's lowest form. The pair has to travel as a whole, so the vacancy must also get round the guest, or leave it and come back. A binding energy is positive where the two attract. The activation energies are the highest saddle over the lone guest on its site, with and without the cost of making the vacancy, and hold at low temperature while few guests are paired. But where a vacancy costs less than the binding energy, most guests on these sites are paired in equilibrium, so the one with equilibrium vacancies counts from the pair, and equals the migration barrier. Clusters aren't allowed for. A guest that prefers another sort of site has to pay that difference too. A removed host atom joins its own pure element (face-centred cubic Ir; face-centred cubic Al), so energies for different sites aren't for one equilibrium. A relaxation volume is by how much the defect would swell a free crystal, and directions are on the conventional cell's three axes.", "known_errors": "Against measurements, the main method's activation energies with equilibrium vacancies, taken at a pure element's chemical potential or midway between the two and not at these records' narrower limits, were 51% off on average (2.25 eV, and at worst 101% too high, for Mo in MoSi₂) for 10 cases in TiC, ZrC, NbC, NiAl, MoSi₂, TiSi₂, CoSi₂ and TiN, and 9 were too high. That misses our mark for the values. The other functionals erred alike. The cell's size and the search's limits explain a part. The rest, which wasn't tested, is probably that real samples are off stoichiometry, and diffuse by clusters of defects or along boundaries. So diffusion in a real film may be many decades faster. The barrier wasn't checked apart from the other terms. In tests, a final mesh 1.6 times as dense moved 9 barriers by 0.01 eV on average (0.4% of their size, and 0.03 eV at most), and 21 vacancies' formation energies by 0.03 eV on average (1.4% of their size, and 0.13 eV at most). Cells of twice the size moved 14 barriers by 0.09 eV on average (3.0% of their size, and 0.39 eV at most), and 12 vacancies' formation energies by 0.07 eV on average (2.3% of their size, and 0.29 eV at most). VASP in our DFT code's place moved 7 barriers by 0.01 eV on average (0.3% of their size, and 0.02 eV at most), and 4 vacancies' formation energies by 0.01 eV on average (0.3% of their size, and 0.02 eV at most). The search can miss a lower path or form. Of 53 routes that a test searched again, twice as hard and with other potentials, 4 ended with a saddle or a resting form over 0.1 eV lower, and 2 with one that much higher, by up to 23% of the barrier. Binding energies are less sure in proportion. The denser mesh moved 7 of them by 0.03 eV on average (9% of their size, and 0.06 eV at most), and the larger cells moved 10 by 0.04 eV (10%, and 0.14 eV at most).", "doubts": ["Some of these results are doubtful; see the notes after them."], "host": {"name": "IrAl", "structure": "CsCl type", "space_group": "Pm-3m (221)", "r²SCAN lattice constants, Å": [2.994, 2.994, 2.994], "r²SCAN bulk modulus, GPa": 250, "supercell": "108 sites, at least 12.7 Å from their images", "formation energy, eV per atom": {"r²SCAN": -1.04, "PBEsol": -0.93, "RPBE": -0.92, "optB86b-vdW": -0.93}, "r²SCAN mean Bader charges, e": {"Ir": -2.33, "Al": 2.33}}, "values": {"migration barrier, eV": {"r²SCAN": 4.82, "PBEsol": 4.55, "RPBE": 4.21, "optB86b-vdW": 4.31}, "vacancy's formation energy, eV": {"against pure Ir": {"r²SCAN": 0.61, "PBEsol": 0.62, "RPBE": 0.56, "optB86b-vdW": 0.57}}, "binding energy of the lowest pair, eV": {"r²SCAN": -0.24, "PBEsol": -0.15, "RPBE": -0.14, "optB86b-vdW": -0.13}, "activation energy at a fixed concentration of vacancies, eV": {"r²SCAN": 5.06, "PBEsol": 4.7, "RPBE": 4.34, "optB86b-vdW": 4.44}, "r²SCAN binding energy of a pair 5.19 Å apart, eV": -0.27, "the path's highest hop that moves the guest": {"in which": "an atom of Al moves 2.27 Å and the guest moves 2.26 Å", "its top over the lowest pair, eV": {"r²SCAN": 3.12, "PBEsol": 3.18, "RPBE": 2.95, "optB86b-vdW": 3.1}}, "directions": "That barrier is for travel in all three dimensions.", "agreement": "r²SCAN, PBEsol, RPBE and optB86b-vdW put the migration barrier from 4.21 to 4.82 eV, a spread of 13% of r²SCAN's value."}, "rates": {"about": "Each is log₁₀ of a rate in s⁻¹, as ν exp(−E/kT) with that functional's energy. ν is 3.6 THz, the frequency in a sine-shaped well of the limiting hop's r²SCAN height, length and mass. That leaves out the entropy and the number of equivalent hops, which can add two or more decades, and an error of 0.1 eV is 0.75 decades at 400 °C.", "one pair's passages over the highest saddle": {"100 °C": {"r²SCAN": -52.5, "PBEsol": -48.8, "RPBE": -44.3, "optB86b-vdW": -45.6}, "400 °C": {"r²SCAN": -23.5, "PBEsol": -21.5, "RPBE": -19.0, "optB86b-vdW": -19.7}, "800 °C": {"r²SCAN": -10.1, "PBEsol": -8.8, "RPBE": -7.2, "optB86b-vdW": -7.7}}}, "the lowest form, in r²SCAN": {"form": "The guest is on a site of Ir, 0.02 Å from its centre. Empty site: Ir (4.2 Å from the guest).", "guest's nearest atoms' distances, Å": {"Al": [2.52, 2.52, 2.52, 2.52, 2.54, 2.54, 2.56, 2.56], "Ir": [2.99, 2.99, 3.0, 3.0, 3.02, 3.02]}, "guest's Bader charge, e": -0.88, "guest's Bader volume, Å³": 15.0, "guest's moment, μB": 1.4, "relaxation volume, Å³": -7.9, "atoms around the guest (x y z from it, Å)": "Al -1.47 1.46 1.45; Al 1.45 1.46 -1.47; Al -1.47 -1.46 1.45; Al 1.45 -1.46 -1.47; Al -1.48 1.46 -1.47; Al -1.47 -1.46 -1.48; Al 1.52 1.40 1.52; Al 1.52 -1.40 1.52; Ir -0.05 0.00 2.99; Ir 2.99 0.00 -0.05; Ir -0.01 -3.00 -0.01; Ir -0.01 3.00 -0.01; Ir -3.02 0.00 -0.02; Ir -0.02 0.00 -3.02"}, "the highest saddle, in r²SCAN": {"on a hop in which": "an atom of Ir moves 3.04 Å", "that atom's nearest atoms' distances, Å": {"Al": [2.2, 2.34, 2.35, 2.54]}, "guest's nearest atoms' distances, Å": {"Al": [2.26, 2.4, 2.49, 2.49, 2.51, 2.64, 2.64, 2.65], "Ir": [2.88, 2.9, 2.9]}, "guest's Bader charge, e": -1.15, "guest's Bader volume, Å³": 15.5, "guest's moment, μB": 1.36, "relaxation volume, Å³": -0.8, "atoms around the guest (x y z from it, Å)": "Al 1.20 1.49 1.21; Al -1.39 -1.39 -1.39; Al -1.34 -1.35 1.60; Al 1.60 -1.35 -1.34; Al -1.37 1.59 -1.37; Al 1.57 1.59 -1.41; Al -1.41 1.59 1.57; Al 1.66 -1.24 1.66; Ir 0.13 -2.87 0.13; Ir 0.12 0.11 -2.89; Ir -2.89 0.11 0.12; Ir 0.10 0.15 3.13; Ir 3.13 0.15 0.10; Ir 0.05 3.20 0.05"}, "path": {"about": "Energies here are r²SCAN's with the quicker settings, over form A, which is the lowest with the final ones. These hops can be repeated without end, and each round advances the guest by 2.12 Å along [1 -1 0] on average.", "forms": {"A": {"energy, eV": 0.0, "form": "The guest is on a site of Ir, 0.02 Å from its centre. Empty site: Ir (4.2 Å from the guest)."}, "B": {"energy, eV": 0.03, "form": "The guest is on a site of Ir, 0.02 Å from its centre. Empty site: Ir (5.2 Å from the guest)."}, "C": {"energy, eV": 3.01, "form": "The guest is on a site of Al, 0.32 Å from its centre. Empty or shared site: Ir (2.3 Å from the guest). An atom of Al (2.5 Å from the guest) stands on a site of Ir."}}, "hops": [{"from": "A", "to": "B", "in which": "an atom of Ir moves 3.04 Å", "top, eV": 4.81}, {"from": "B", "to": "A", "in which": "an atom of Ir moves 3.04 Å", "top, eV": 4.81}, {"from": "A", "to": "C", "in which": "an atom of Al moves 2.27 Å and the guest moves 2.26 Å", "top, eV": 3.12}, {"from": "C", "to": "C", "in which": "an atom of Al moves 2.28 Å and an atom of Al moves 2.28 Å", "top, eV": 3.71}, {"from": "C", "to": "A", "in which": "an atom of Al moves 2.27 Å and the guest moves 2.26 Å", "top, eV": 3.12}]}, "notes_on_the_results": {"doubts": ["In r²SCAN this ideal crystal would gain by forming vacancies at any chemical potentials, so a real one probably differs from it, and nothing is given for an equilibrium.", "In r²SCAN the guest and a vacancy on the Ir sites still repel by 0.27 eV when 5.19 Å apart. If that comes from the cell's size, that site's solution, binding and activation energies are off by up to as much.", "A host atom's hop limits the path, and atoms can take wrong sites well under its top. Cycles with two host atoms on wrong sites weren't tried, so the barrier is an upper bound."]}, "run_times": ["r²SCAN relaxation of the perfect supercell, in our DFT code (108 atoms): 48 s on 16 vCPUs (AMD EPYC).", "r²SCAN single points at the full cutoff, on the fine mesh with a search for lower electronic states, and on the coarse mesh, in our DFT code, 7 runs (107 to 108 atoms): 30 to 69 s each on one H100.", "single points in PBEsol, RPBE, optB86b-vdW, in our DFT code, 4 runs (107 to 108 atoms): 11 to 114 s each on one H100.", "relaxations of a reference crystal or molecule in each functional, in our DFT code, 8 runs (1 to 2 atoms): 6 to 39 s each on 8 vCPUs (AMD EPYC).", "a search for forms and paths with the learned potential PET-OMat-S 1.0, which only proposes structures (107 atoms): 275 s on 8 vCPUs (Intel Xeon).", "a stretch of the search for the lowest path, which is many r²SCAN relaxations and elastic bands, in our DFT code (107 atoms): 219 s on one H100.", "a search for single sites' forms with the learned potential PET-OMat-S 1.0, which only proposes structures, 2 runs (107 to 108 atoms): 84 to 259 s each on 4 vCPUs (AMD EPYC, Intel Xeon).", "r²SCAN relaxations of one site, in our DFT code, 2 runs (107 to 108 atoms): 35 to 311 s each on 8 vCPUs (AMD EPYC)."]}